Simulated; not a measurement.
{"formula": "SrAl2SiO3N2", "space_group": "P2_12_12_1", "property": "spin–orbit splittings at the band edges", "method": {"name": "r²SCAN with spin–orbit coupling", "program": "dft", "known_error": "In our tests on 11 semiconductors with no atom heavier than tellurium, r²SCAN's split-off energies were typically 5% under the measured ones (in Carrier and Wei, arXiv:cond-mat/0403409), while its gaps are usually too narrow, and its spin splittings have had only one test against measurement (Sakano et al., arXiv:1205.3005)."}, "notes": ["The bands, and so the gap, were made self-consistent with spin–orbit coupling, with no atom moved.", "The remaining notes are on the crystal's structure and ground state.", "The gap in r²SCAN is typically 20 to 30% too narrow, by our tests."], "structure": {"cell": {"a": 4.934, "b": 8.066, "c": 11.311}, "sites": [["Sr", "4a", 0.0155, 0.0429, 0.164], ["Al", "4a", 0.0032, 0.1632, 0.8382], ["Al", "4a", 0.0143, 0.4715, 0.0427], ["Si", "4a", 0.0031, 0.2979, 0.5747], ["O", "4a", 0.0452, 0.3466, 0.9169], ["O", "4a", 0.1276, 0.2084, 0.6955], ["O", "4a", 0.1517, 0.3689, 0.1679], ["N", "4a", 0.169, 0.9804, 0.9044], ["N", "4a", 0.21, 0.6565, 0.9922]], "relaxed_in": "r²SCAN", "starting_structure": "a calculated one from the Materials Project"}, "values": {"r²SCAN_gap_without_the_coupling_eV": 4.46, "r²SCAN_gap_with_the_coupling_eV": 4.46, "valence_top_at": "Γ", "conduction_bottom_at": "Γ", "valence_spin_splitting_meV": 0, "valence_spin_splitting_coefficient_α_eV_Å": "under 0.05", "conduction_spin_splitting_meV": 0, "conduction_spin_splitting_coefficient_α_eV_Å": "under 0.05"}, "ground_state": {"method": "r²SCAN", "program": "dft", "energy_above_hull_meV_per_atom": 3, "magnetic_order": "none"}, "notes_on_the_results": {"notes": ["Without the coupling, neither edge is a threefold level that lies clear of the other bands, so no split-off energy is given.", "Spins at the valence edge: the band's two branches lie within 1 meV of each other. Near Γ they have no splitting that is linear in k, or one with a coefficient under 0.05 eV Å.", "Spins at the conduction edge: the band's two branches lie within 1 meV of each other. Near Γ they have no splitting that is linear in k, or one with a coefficient under 0.05 eV Å."]}, "run_times": {"this_property": ["r²SCAN+SOC single point with band energies (36 atoms, 24 k-points, with a search for the band edges over many further k-points): 2.0 min on 16 vCPUs (AMD EPYC)."]}}